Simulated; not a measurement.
{"formula": "BaLa2Te4", "space_group": "Pnma", "property": "relaxed structure and formation energy", "method": {"name": "r²SCAN+rVV10", "program": "dft", "known_error": "On compounds with a large volume per atom in our tests, it missed measured formation enthalpies by 0.06 eV per atom and volumes by 1.7% on average. Its competing phases and elements may have used one too. Put on one zero, their energies agreed within 0.13 meV per atom in nine of ten, but about one magnetic run in fifty ended in another state."}, "notes": ["A learned potential took the relaxation's first steps, and DFT finished it. No distortion of lower symmetry was looked for, except any that an order of spins or orbitals brings, so the crystal may be unstable against one.", "The values with spin–orbit coupling rest on a further run, with no atom moved. All the others leave it out.", "The hull is built from a list of measured and predicted phases of these elements, in the same method. Most of those were relaxed by a learned potential and then loosely by DFT, which in a few left the potential's cell as it was.", "A label such as La1 counts that element's sites, in the structure's order.", "The formation energy is relative to bcc Ba, double hcp La and trigonal Te.", "Without spin–orbit coupling, a narrow gap in r²SCAN+rVV10 of a compound of Sb, Te, Hg or Tl can be too wide as well as too narrow.", "With spin–orbit coupling a gap in r²SCAN+rVV10 is usually too narrow, so it needn't be nearer the real one than the gap without."], "caution": "Some of these results are doubtful; see the notes after them.", "structure": {"cell": {"a": 13.235, "b": 4.724, "c": 16.796}, "sites": [["Ba", "4c", 0.2355, 0.25, 0.1588], ["La", "4c", 0.3923, 0.25, 0.4013], ["La", "4c", 0.4392, 0.25, 0.894], ["Te", "4c", 0.1558, 0.25, 0.5103], ["Te", "4c", 0.2274, 0.25, 0.8101], ["Te", "4c", 0.4394, 0.25, 0.5879], ["Te", "4c", 0.495, 0.25, 0.2188]], "relaxed_in": "r²SCAN+rVV10", "before_relaxation": {"source": "a guess, made by putting other elements into another crystal's structure, and relaxing or resizing it with learned potentials", "space_group": "Pnma", "cell": {"a": 13.342, "b": 4.762, "c": 16.882}, "sites": [["Ba", "4c", 0.2388, 0.25, 0.1584], ["La", "4c", 0.3982, 0.25, 0.3986], ["La", "4c", 0.4357, 0.25, 0.8943], ["Te", "4c", 0.1517, 0.25, 0.5117], ["Te", "4c", 0.2239, 0.25, 0.8114], ["Te", "4c", 0.4353, 0.25, 0.5863], ["Te", "4c", 0.4996, 0.25, 0.2188]]}}, "values": {"formation_energy_eV_per_atom": -1.941, "energy_above_hull_meV_per_atom": 17, "cohesive_energy_eV_per_atom": 4.9, "band_gap_eV": 1.15, "gap_is_direct": true, "least_direct_gap_eV": 1.15, "density_g_per_cm3": 5.85, "volume_Å3_per_atom": 37.51, "magnetic_order": "none", "formation_energy_with_spin_orbit_eV_per_atom": -1.935, "band_gap_with_spin_orbit_eV": 0.98, "least_direct_gap_with_spin_orbit_eV": 0.98, "dimensions_of_bonding": 3, "is_polar": false, "nearest_neighbours_Å": {"La–Te": 3.14, "Ba–Te": 3.5}, "neighbours": {"Ba": "8 Te at 3.50 to 3.79 Å", "La1": "7 Te at 3.20 to 3.63 Å", "La2": "6 Te at 3.14 to 3.31 Å [LaTe₆ octahedron, angles 86 to 97°]", "Te1": "4 La (1 at 3.29, 2 at 3.31 and 1 at 3.63 Å) and 2 Ba at 3.72 Å", "Te2 and Te4": "3 La at 3.14 to 3.35 Å and 2 Ba at 3.50 to 3.79 Å", "Te3": "3 La (1 at 3.20 and 2 at 3.25 Å) and 2 Ba at 3.51 Å"}, "lowest_mixture_of_other_formulas": [{"formula": "La2Te3", "space_group": "Pnma", "share_of_atoms": 0.714, "formation_energy_eV_per_atom": -1.885, "structure_is_by_analogy": true}, {"formula": "BaTe", "space_group": "Fm-3m", "share_of_atoms": 0.286, "formation_energy_eV_per_atom": -2.114, "structure_is_from": "the Materials Project"}], "energy_above_that_mixture_meV_per_atom": 9}, "notes_on_the_results": {"notes": ["Through its 8 Te, Ba shares faces with 2 Ba and 2 La, edges with 7 La, and corners with 2 Ba and 6 La. Through its 7 Te, La1 shares faces with 2 Ba, edges with 2 Ba and 6 La, and corners with 4 Ba and 3 La. Through its 6 Te, La2 shares edges with 5 Ba and 6 La, and corners with 2 Ba and 3 La (La–Te–La 131 to 179°).", "The crystal lies 17 meV per atom above another structure of this formula, one built by analogy in space group I-42d. That structure has a formation energy of −1.958 eV per atom and 34.3 Å³ per atom, and is listed with 14 atoms in its primitive cell. On its own mesh of k-points, that structure's gap is 1.6 eV in r²SCAN+rVV10.", "The relaxed crystal is itself among the listed phases, one built by analogy with a form of BaSm₂Te₄.", "No moments survive from a start with parallel spins.", "The band gap is direct, at Γ.", "Its band edges weren't searched for again with spin–orbit coupling, so its gap with that may be too wide."]}, "run_times": {"relaxation_and_ground_state": ["The learned potential PET-MAD, first guess at the structure, which DFT may not use (28 atoms): 15 s on 4 vCPUs (AMD EPYC).", "r²SCAN+rVV10 single point (28 atoms, 12 k-points, spin-polarised): 26 s on 16 vCPUs (AMD EPYC).", "r²SCAN+rVV10 single point (28 atoms, 6 k-points): 30 s on 4 vCPUs (AMD EPYC).", "r²SCAN+rVV10 relaxation, 2 runs (28 atoms): 30 s (48 k-points, 4 steps) and 41 s (12 k-points, 7 steps) on 16 vCPUs (AMD EPYC).", "r²SCAN+rVV10 single point with band energies, 2 runs (28 atoms, 12 k-points): 16 s (bands at 4 k-points) and 44 s (bands at 33 k-points) on 16 vCPUs (AMD EPYC).", "r²SCAN+rVV10+SOC single point with band energies (28 atoms, 6 k-points, bands at 10 k-points): 80 s on 16 vCPUs (AMD EPYC).", "Together these used 66 vCPU-minutes."]}}